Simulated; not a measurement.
{"formula": "Ca", "space_group": "Fm-3m", "property": "relaxed structure and ground state", "method": {"name": "LAK", "program": "VASP 6.6.1", "in_general": "The crystal is relaxed with density functional theory in VASP, a plane-wave PAW code, using LAK, a meta-GGA functional, with spin. DFT starts from a learned potential's guess (PET-MAD or PET-OMat) where that lies near the starting structure, and from the starting structure too where the guess goes far. A few collinear magnetic orders are tried wherever a moment survives, and the relaxation keeps the starting symmetry unless such an order lowers it. All this is at 0 K, for perfectly ordered crystals, without zero-point energy, spin–orbit coupling, a Hubbard U or long-range dispersion forces. VASP gives the energies, forces and stresses, and our own optimiser moves the atoms and the cell, with the stress corrected for the finite cutoff."}, "values": {"volume_Å3_per_atom": 43.06, "density_g_per_cm3": 1.55, "formation_energy_eV_per_atom": 0.0, "band_gap_eV": 0.0, "magnetic_order": "none"}, "structure": {"cell": {"a": 5.564}, "sites": [["Ca", "4a", 0, 0, 0]], "relaxed_in": "LAK", "starting_structure": "a measured one from the Crystallography Open Database", "before_relaxation": {"space_group": "Fm-3m", "cell": {"a": 5.588}, "sites": [["Ca", "4a", 0, 0, 0]]}}, "measured": ["Measured at 299 K: a = 5.588 Å (Bernstein and Smith, Acta Crystallographica, 1959; COD 9011033). The relaxed volume is 1.3% smaller."], "notes_on_the_results": {"notes": ["Relaxed Ca: space group Fm-3m, 1 atom in the primitive cell, 43.06 Å³ per atom, 1.55 g/cm³", "Neighbours: Ca has 12 Ca at 3.93 Å [cuboctahedron].", "Formation energy: 0.000 eV per atom, from fcc Ca (space group Fm-3m).", "Magnetism: no moments survive from a start with parallel spins. The first, coarse run had moments, which died in the relaxation.", "Band gap (LAK): none, so it is a metal. The density of states at the Fermi level, averaged over about 0.1 eV, is 1.14 per eV per atom."]}, "run_times": {"this_calculation": ["VASP, LAK single point (1 atom, 5×5×5 k-mesh, spin-polarised, light settings): 18 s on 4 vCPUs (AMD EPYC).", "The learned potential PET-OMat, finite-difference Hessian to precondition DFT's relaxation, 3 runs (1 atom): 9 to 11 s each on 4 vCPUs (AMD EPYC), summing to 30 s.", "VASP, LAK relaxation, 3 runs (1 atom, 3 steps): from 74 s (14×14×14 k-mesh) to 1.9 min (10×10×10 k-mesh, spin-polarised) on 4 vCPUs (AMD EPYC), summing to 5.0 min.", "VASP, LAK single point with band energies (1 atom, 1,024 k-points, bands at 108 k-points): 52 s on 4 vCPUs (AMD EPYC).", "Together these used 27 vCPU-minutes."]}}